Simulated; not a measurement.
{"formula": "LiMgAs", "space_group": "F-43m", "property": "orbital make-up of the electronic states", "method": {"name": "r²SCAN, with Löwdin's projections of the states", "program": "our DFT code", "known_error": "In our tests on 61 crystals, our DFT code and VASP agreed within 0.05 eV on a centre and 1 point on a share nine times in ten, but another choice of orbitals often changes a share by 10 to 60% of itself, and typically moves a centre by 0.1 eV, or by 0.3 for an early metal's d and 0.7 for a metal's p."}, "notes": ["Our DFT code projects the states on free atoms' orbitals, made orthogonal by Löwdin's method, and our own script averages over energy, so counts and shares are approximate.", "A shell's centre is the mean energy of the middle 80% of its filled states, over all its element's atoms, and its marks are the means around their 10% and 90% points. Its count includes its share of the bonds, so a formally empty shell has one too.", "Energies are from the valence-band top, and states are counted down to −17 eV. A shell may have gaps between its marks, so its centre is a mean and needn't be a level. Weight in a distant band can pull a mark far out, and the centre too.", "The shares of the highest filled and the lowest empty state are means over any states that are degenerate with them. Those within 0.3 eV can differ, since a flatter band nearby can outweigh that state.", "The remaining notes are on the crystal's structure and ground state.", "The gap in r²SCAN is typically 20 to 30% too narrow, by our tests."], "caution": "Some of these results are doubtful; see the notes after them.", "structure": {"cell": {"a": 6.164}, "sites": [["Li", "4a", 0, 0, 0], ["Mg", "4b", 0.5, 0.5, 0.5], ["As", "4c", 0.25, 0.25, 0.25]], "relaxed_in": "r²SCAN", "starting_structure": "a calculated one from the Materials Project"}, "values": {"filled_shells": {"As 4s": {"electrons_per_atom": 1.7, "centre_eV": -9.93, "lower_mark_eV": -10.3, "upper_mark_eV": -8.3}, "As 4p": {"electrons_per_atom": 5.0, "centre_eV": -1.78, "lower_mark_eV": -3.4, "upper_mark_eV": -0.6}}, "shares_within_0.3_eV_of_the_valence_band_top_percent": {"As 4p": 97, "the rest": 3}, "shares_within_0.3_eV_of_the_conduction_band_bottom_percent": {"As 4p": 2, "As 4s": 1, "the rest": 97}, "shares_of_the_highest_filled_state_percent": {"As 4p": 98, "the rest": 2}, "shares_of_the_lowest_empty_state_percent": {"As 4s": 1, "the rest": 99}}, "ground_state": {"method": "r²SCAN", "program": "our DFT code", "energy_above_hull_meV_per_atom": 0, "magnetic_order": "none"}, "notes_on_the_results": {"notes": ["The rest of the states lies in shells that aren't named, such as most elements' outer s, or in no orbital, as between the atoms. At the conduction-band bottom it is so large that the named shells are a poor description. Most metals' empty p shells aren't projected on, so their neighbours' counts and shares take in part of that weight."]}, "run_times": {"this_property": ["Our DFT code, r²SCAN single point with density of states (3 atoms, 7×7×7 k-mesh, 16×16×16 k-mesh for the density of states): 6 s on 4 vCPUs (AMD EPYC)."]}}